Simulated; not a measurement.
{"formula": "Zr5Si3Bi", "space_group": "P6_3/mcm", "property": "electric field gradients and quadrupole couplings", "method": {"name": "r²SCAN", "program": "dft", "known_error": "In our tests on 74 crystals, 83 quadrupole couplings of various elements lay typically 10% from the measured ones, and within 25% four times in five, though small ones can be far off."}, "notes": ["The gradients are for atoms at rest. Vzz is the tensor's principal value of largest size. A coupling is the size of eQVzz/h, for the isotope's tabulated quadrupole moment Q (Stone, IAEA, INDC(NDS)-0833, 2021, and for Bi arXiv:2503.19488). A site's number counts its element's sites in the structure's order. The gradients are calculated with harder PAW data than usual, which can change the gradients at elements other than Bi by about a tenth.", "Spin–orbit coupling is left out, which can move the gradients at and beside Bi. In our tests it moved some heavy elements' by next to nothing, and Bi's in Bi₂Se₃ by over half."], "caution": "Some of these results are doubtful; see the notes after them.", "values": {"sites": {"Zr1": {"Vzz_1e21_V_per_m2": 2.22, "asymmetry": 0.0, "isotope": "91Zr", "quadrupole_coupling_size_MHz": 9.44, "highest_NQR_line_MHz": 2.83}, "Zr2": {"Vzz_1e21_V_per_m2": 4.58, "asymmetry": 0.43, "isotope": "91Zr", "quadrupole_coupling_size_MHz": 19.5, "highest_NQR_line_MHz": 5.65}, "Si": {"Vzz_1e21_V_per_m2": 1.76, "asymmetry": 0.04}, "Bi": {"Vzz_1e21_V_per_m2": 60.5, "asymmetry": 0.0, "Vzz_axis": "along c (towards a neighbouring Bi)", "isotope": "209Bi", "quadrupole_coupling_size_MHz": 617, "highest_NQR_line_MHz": 103}}}, "structure": {"cell": {"a": 8.42, "c": 5.848}, "sites": [["Zr", "4d", "1/3", "2/3", 0], ["Zr", "6g", 0.2949, 0, 0.25], ["Si", "6g", 0.6132, 0, 0.25], ["Bi", "2b", 0, 0, 0]], "relaxed_in": "r²SCAN", "starting_structure": "a guess, made by putting other elements into a known structure and scaling its cell"}, "ground_state": {"method": "r²SCAN", "program": "dft", "energy_above_hull_meV_per_atom": 254, "magnetic_order": "none"}, "notes_on_the_results": {"notes": ["By Löwdin's projections, Bi's p orbital along the axis of Vzz holds 0.98 electrons, and the two across it 1.22 each on average. These counts move charge from anions to cations, so they compare only between sites with like neighbours, and to about 0.03 electron. In our tests such counts followed large changes of a gradient, but not always those of about 10%.", "At Zr1, Zr2 and Si, a coarser mesh of k-points may change the gradient by up to a quarter, or by 0.04 × 10²¹ V/m² where it is small.", "The remaining notes are on the crystal's structure and ground state.", "The crystal's relaxation moved far from the starting structure."]}, "run_times": {"this_property": ["r²SCAN single point with electric field gradients, 2 runs (18 atoms, 800 eV cutoff): 26 s (324 k-points) and 37 s (704 k-points) on 16 vCPUs (AMD EPYC).", "r²SCAN single point (18 atoms, 324 k-points): 12 s on 16 vCPUs (AMD EPYC).", "Together these used 20 vCPU-minutes."]}}